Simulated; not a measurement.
{"material": "amorphous La₀.₇Sc₀.₃O₁.₅ on 4H-SiC", "family": "amorphous insulators on GaN and silicon carbide", "design": {"channel": "4H-SiC", "host": "La", "guest": "Sc", "share": 0.3, "nitrogen": 0}, "what": "one periodic stack of amorphous La₀.₇Sc₀.₃O₁.₅ and 4H-SiC(0001), with two interfaces", "formula": "La25Sc11C120H24O66Si120", "method": "Quenched from the melt with the learned potential PET-MAD, and partly relaxed in r²SCAN with the channel's inner planes held. The barriers use this stack's line-up, HSE06 edges for the channel, and dielectric-dependent PBE0 edges for the vibrating glass. The channel is two mirrored halves, whose backs are capped with hydrogen and face each other across a gap.", "check_against_measurements": {"summary": "Barriers for holes were compared with 18 photoemission values from three groups, mostly of simple oxides on GaN. A change of insulator within one group's values was 0.63 eV off, against 1.03 eV for predicting no change, but among the metal oxides alone it was hardly better than predicting no change. Barriers for electrons failed the same check (1.6 eV off, no better than no change), and oxynitrides, the interface's own dipole and the other properties are unchecked.", "properties": {"barrier for holes": {"bar": "missed, with an error in a change of 0.63 eV, where 0.5 was allowed and predicting no change gives 1.03", "least_change_taken_as_resolved": "0.65 eV"}}, "failed": {"barrier for electrons": "an error in a change of 1.63 eV, against a bar of 0.50 and 1.60 for predicting no change"}}, "known_limit": "Against 12 measured cases on GaN and SiC, ten of this method's conduction edges were within about 0.8 eV, as often high as low. MgO's was about 3 eV too low, and that of an oxide of Al and Ti 1.5 eV too high. So a change in the barrier for electrons between insulators was no better than predicting none.", "caveats": ["By our own rule, a cell is partly crystallised if its cations' strongest Bragg peak is over half a perfect crystal's. Glassy ones have 0.15 to 0.4 of it, and some lie between.", "The hybrid's gaps of these glasses can miss those of real films by about 2 eV either way. Silica's is 9.9 eV against a measured 8.9 (Afanas'ev and Stesmans, 2000), and MgO's barriers on GaN are 2.3 eV for holes and 0.1 for electrons, against a measured 1.2 and 2.8 (Supardan and colleagues, 2019)."], "quench_ps": 13.8, "partly_crystallised": false, "strongest_bragg_peak_of_the_cations": 0.427, "barriers_ev": {"electrons": -0.101, "holes": 2.137}, "r2scan_gap_at_one_k_point_ev": 1.497, "largest_force_left_ev_angstrom": 0.047, "structure_from_learned_potential": {"lattice_angstrom": [[9.228, 5.328, 0.0], [-9.228, 5.328, 0.0], [0.0, 0.0, 45.865]], "sites_fractional": [["Si", 0.9874, 0.4913, 0.5962], ["Si", 0.1651, 0.8275, 0.5979], ["Si", 0.002, 0.9983, 0.5976], ["Si", 0.1682, 0.3458, 0.5968], ["Si", 0.3385, 0.6694, 0.5964], ["Si", 0.33, 0.1704, 0.5986], ["Si", 0.4991, 0.501, 0.5982], ["Si", 0.6748, 0.8354, 0.5978], ["Si", 0.5029, 0.0025, 0.6], ["Si", 0.6619, 0.3333, 0.5976], ["Si", 0.8315, 0.6654, 0.5977], ["Si", 0.8402, 0.1657, 0.598], ["C", 0.1641, 0.6609, 0.5843], ["C", 0.3333, 0.0006, 0.5857], ["C", 0.1647, 0.1709, 0.5847], ["C", 0.3372, 0.504, 0.5829], ["C", 0.5057, 0.8381, 0.5847], ["C", 0.4968, 0.333, 0.584], ["C", 0.6668, 0.6666, 0.5838], ["C", 0.8373, 0.9999, 0.5835], ["C", 0.6696, 0.1677, 0.5855], ["C", 0.8272, 0.4993, 0.5831], ["C", 0.0002, 0.8312, 0.5842], ["C", 0.9981, 0.3328, 0.5826], ["Si", 0.1661, 0.6655, 0.5428], ["Si", 0.3337, 0.0003, 0.5435], ["Si", 0.1662, 0.1675, 0.543], ["Si", 0.3342, 0.5006, 0.5423], ["Si", 0.5013, 0.8347, 0.543], ["Si", 0.4992, 0.3332, 0.5428], ["Si", 0.6665, 0.6665, 0.5427], ["Si", 0.8341, 0.0, 0.5425], ["Si", 0.667, 0.1666, 0.5434], ["Si", 0.8319, 0.4999, 0.5423], ["Si", 0.9999, 0.8329, 0.5428], ["Si", 0.9995, 0.3329, 0.5421], ["C", 0.1667, 0.5, 0.529], ["C", 0.3333, 0.8333, 0.529], ["C", 0.1667, 1.0, 0.529], ["C", 0.3333, 0.3333, 0.529], ["C", 0.5, 0.6667, 0.529], ["C", 0.5, 0.1667, 0.529], ["C", 0.6667, 0.5, 0.529], ["C", 0.8333, 0.8333, 0.529], ["C", 0.6667, 1.0, 0.529], ["C", 0.8333, 0.3333, 0.529], ["C", 0.0, 0.6667, 0.529], ["C", 0.0, 0.1667, 0.529], ["Si", 0.1667, 0.5, 0.4877], ["Si", 0.3333, 0.8333, 0.4877], ["Si", 0.1667, 1.0, 0.4877], ["Si", 0.3333, 0.3333, 0.4877], ["Si", 0.5, 0.6667, 0.4877], ["Si", 0.5, 0.1667, 0.4877], ["Si", 0.6667, 0.5, 0.4877], ["Si", 0.8333, 0.8333, 0.4877], ["Si", 0.6667, 1.0, 0.4877], ["Si", 0.8333, 0.3333, 0.4877], ["Si", 0.0, 0.6667, 0.4877], ["Si", 0.0, 0.1667, 0.4877], ["C", 0.1667, 0.6667, 0.474], ["C", 0.3333, 0.0, 0.474], ["C", 0.1667, 0.1667, 0.474], ["C", 0.3333, 0.5, 0.474], ["C", 0.5, 0.8333, 0.474], ["C", 0.5, 0.3333, 0.474], ["C", 0.6667, 0.6667, 0.474], ["C", 0.8333, 0.0, 0.474], ["C", 0.6667, 0.1667, 0.474], ["C", 0.8333, 0.5, 0.474], ["C", 0.0, 0.8333, 0.474], ["C", 0.0, 0.3333, 0.474], ["Si", 0.1667, 0.6667, 0.4328], ["Si", 0.3333, 0.0, 0.4328], ["Si", 0.1667, 0.1667, 0.4328], ["Si", 0.3333, 0.5, 0.4328], ["Si", 0.5, 0.8333, 0.4328], ["Si", 0.5, 0.3333, 0.4328], ["Si", 0.6667, 0.6667, 0.4328], ["Si", 0.8333, 0.0, 0.4328], ["Si", 0.6667, 0.1667, 0.4328], ["Si", 0.8333, 0.5, 0.4328], ["Si", 0.0, 0.8333, 0.4328], ["Si", 0.0, 0.3333, 0.4328], ["C", 1.0, 0.5, 0.4192], ["C", 0.1667, 0.8333, 0.4192], ["C", 0.0, 0.0, 0.4192], ["C", 0.1667, 0.3333, 0.4192], ["C", 0.3333, 0.6667, 0.4192], ["C", 0.3333, 0.1667, 0.4192], ["C", 0.5, 0.5, 0.4192], ["C", 0.6667, 0.8333, 0.4192], ["C", 0.5, 1.0, 0.4192], ["C", 0.6667, 0.3333, 0.4192], ["C", 0.8333, 0.6667, 0.4192], ["C", 0.8333, 0.1667, 0.4192], ["Si", 1.0, 0.5, 0.3779], ["Si", 0.1667, 0.8333, 0.3779], ["Si", 0.0, 0.0, 0.3779], ["Si", 0.1667, 0.3333, 0.3779], ["Si", 0.3333, 0.6667, 0.3779], ["Si", 0.3333, 0.1667, 0.3779], ["Si", 0.5, 0.5, 0.3779], ["Si", 0.6667, 0.8333, 0.3779], ["Si", 0.5, 1.0, 0.3779], ["Si", 0.6667, 0.3333, 0.3779], ["Si", 0.8333, 0.6667, 0.3779], ["Si", 0.8333, 0.1667, 0.3779], ["C", 0.1667, 0.6667, 0.3642], ["C", 0.3333, 0.0, 0.3642], ["C", 0.1667, 0.1667, 0.3642], ["C", 0.3333, 0.5, 0.3642], ["C", 0.5, 0.8333, 0.3642], ["C", 0.5, 0.3333, 0.3642], ["C", 0.6667, 0.6667, 0.3642], ["C", 0.8333, 0.0, 0.3642], ["C", 0.6667, 0.1667, 0.3642], ["C", 0.8333, 0.5, 0.3642], ["C", 0.0, 0.8333, 0.3642], ["C", 0.0, 0.3333, 0.3642], ["H", 0.1667, 0.6667, 0.3408], ["H", 0.3333, 0.0, 0.3408], ["H", 0.1667, 0.1667, 0.3408], ["H", 0.3333, 0.5, 0.3408], ["H", 0.5, 0.8333, 0.3408], ["H", 0.5, 0.3333, 0.3408], ["H", 0.6667, 0.6667, 0.3408], ["H", 0.8333, 0.0, 0.3408], ["H", 0.6667, 0.1667, 0.3408], ["H", 0.8333, 0.5, 0.3408], ["H", 0.0, 0.8333, 0.3408], ["H", 0.0, 0.3333, 0.3408], ["Si", 0.9984, 0.5056, 0.9995], ["Si", 0.1655, 0.8347, 0.9997], ["Si", 0.0023, 0.005, 0.0002], ["Si", 0.1684, 0.3367, 0.0008], ["Si", 0.332, 0.6659, 1.0], ["Si", 0.3343, 0.1688, 0.999], ["Si", 0.4996, 0.5009, 0.0], ["Si", 0.6712, 0.8361, 0.9998], ["Si", 0.5005, 0.0002, 0.9977], ["Si", 0.6679, 0.3377, 0.9982], ["Si", 0.833, 0.6694, 0.0011], ["Si", 0.8378, 0.1722, 0.9997], ["C", 0.1664, 0.6687, 0.0138], ["C", 0.3347, 0.0019, 0.0128], ["C", 0.1691, 0.1693, 0.0141], ["C", 0.3347, 0.5019, 0.0145], ["C", 0.5015, 0.8346, 0.0129], ["C", 0.5009, 0.3342, 0.0132], ["C", 0.6661, 0.6679, 0.0141], ["C", 0.8353, 0.0035, 0.0139], ["C", 0.6668, 0.1693, 0.0124], ["C", 0.8319, 0.5015, 0.0139], ["C", 0.0, 0.8365, 0.0139], ["C", 0.0021, 0.3395, 0.0139], ["Si", 0.1666, 0.6669, 0.0547], ["Si", 0.3339, 0.0005, 0.0542], ["Si", 0.1673, 0.167, 0.0549], ["Si", 0.3336, 0.5004, 0.055], ["Si", 0.5003, 0.8338, 0.0543], ["Si", 0.5002, 0.3331, 0.0544], ["Si", 0.6668, 0.6668, 0.055], ["Si", 0.8336, 0.0006, 0.0548], ["Si", 0.6663, 0.1671, 0.054], ["Si", 0.8328, 0.5001, 0.0549], ["Si", 0.9995, 0.8335, 0.0549], ["Si", 0.0003, 0.3346, 0.0548], ["C", 0.1667, 0.5, 0.0685], ["C", 0.3333, 0.8333, 0.0685], ["C", 0.1667, 1.0, 0.0685], ["C", 0.3333, 0.3333, 0.0685], ["C", 0.5, 0.6667, 0.0685], ["C", 0.5, 0.1667, 0.0685], ["C", 0.6667, 0.5, 0.0685], ["C", 0.8333, 0.8333, 0.0685], ["C", 0.6667, 1.0, 0.0685], ["C", 0.8333, 0.3333, 0.0685], ["C", 0.0, 0.6667, 0.0685], ["C", 0.0, 0.1667, 0.0685], ["Si", 0.1667, 0.5, 0.1098], ["Si", 0.3333, 0.8333, 0.1098], ["Si", 0.1667, 1.0, 0.1098], ["Si", 0.3333, 0.3333, 0.1098], ["Si", 0.5, 0.6667, 0.1098], ["Si", 0.5, 0.1667, 0.1098], ["Si", 0.6667, 0.5, 0.1098], ["Si", 0.8333, 0.8333, 0.1098], ["Si", 0.6667, 1.0, 0.1098], ["Si", 0.8333, 0.3333, 0.1098], ["Si", 0.0, 0.6667, 0.1098], ["Si", 0.0, 0.1667, 0.1098], ["C", 0.1667, 0.6667, 0.1235], ["C", 0.3333, 0.0, 0.1235], ["C", 0.1667, 0.1667, 0.1235], ["C", 0.3333, 0.5, 0.1235], ["C", 0.5, 0.8333, 0.1235], ["C", 0.5, 0.3333, 0.1235], ["C", 0.6667, 0.6667, 0.1235], ["C", 0.8333, 0.0, 0.1235], ["C", 0.6667, 0.1667, 0.1235], ["C", 0.8333, 0.5, 0.1235], ["C", 0.0, 0.8333, 0.1235], ["C", 0.0, 0.3333, 0.1235], ["Si", 0.1667, 0.6667, 0.1647], ["Si", 0.3333, 0.0, 0.1647], ["Si", 0.1667, 0.1667, 0.1647], ["Si", 0.3333, 0.5, 0.1647], ["Si", 0.5, 0.8333, 0.1647], ["Si", 0.5, 0.3333, 0.1647], ["Si", 0.6667, 0.6667, 0.1647], ["Si", 0.8333, 0.0, 0.1647], ["Si", 0.6667, 0.1667, 0.1647], ["Si", 0.8333, 0.5, 0.1647], ["Si", 0.0, 0.8333, 0.1647], ["Si", 0.0, 0.3333, 0.1647], ["C", 1.0, 0.5, 0.1783], ["C", 0.1667, 0.8333, 0.1783], ["C", 0.0, 0.0, 0.1783], ["C", 0.1667, 0.3333, 0.1783], ["C", 0.3333, 0.6667, 0.1783], ["C", 0.3333, 0.1667, 0.1783], ["C", 0.5, 0.5, 0.1783], ["C", 0.6667, 0.8333, 0.1783], ["C", 0.5, 1.0, 0.1783], ["C", 0.6667, 0.3333, 0.1783], ["C", 0.8333, 0.6667, 0.1783], ["C", 0.8333, 0.1667, 0.1783], ["Si", 1.0, 0.5, 0.2196], ["Si", 0.1667, 0.8333, 0.2196], ["Si", 0.0, 0.0, 0.2196], ["Si", 0.1667, 0.3333, 0.2196], ["Si", 0.3333, 0.6667, 0.2196], ["Si", 0.3333, 0.1667, 0.2196], ["Si", 0.5, 0.5, 0.2196], ["Si", 0.6667, 0.8333, 0.2196], ["Si", 0.5, 1.0, 0.2196], ["Si", 0.6667, 0.3333, 0.2196], ["Si", 0.8333, 0.6667, 0.2196], ["Si", 0.8333, 0.1667, 0.2196], ["C", 0.1667, 0.6667, 0.2333], ["C", 0.3333, 0.0, 0.2333], ["C", 0.1667, 0.1667, 0.2333], ["C", 0.3333, 0.5, 0.2333], ["C", 0.5, 0.8333, 0.2333], ["C", 0.5, 0.3333, 0.2333], ["C", 0.6667, 0.6667, 0.2333], ["C", 0.8333, 0.0, 0.2333], ["C", 0.6667, 0.1667, 0.2333], ["C", 0.8333, 0.5, 0.2333], ["C", 0.0, 0.8333, 0.2333], ["C", 0.0, 0.3333, 0.2333], ["H", 0.1667, 0.6667, 0.2567], ["H", 0.3333, 0.0, 0.2567], ["H", 0.1667, 0.1667, 0.2567], ["H", 0.3333, 0.5, 0.2567], ["H", 0.5, 0.8333, 0.2567], ["H", 0.5, 0.3333, 0.2567], ["H", 0.6667, 0.6667, 0.2567], ["H", 0.8333, 0.0, 0.2567], ["H", 0.6667, 0.1667, 0.2567], ["H", 0.8333, 0.5, 0.2567], ["H", 0.0, 0.8333, 0.2567], ["H", 0.0, 0.3333, 0.2567], ["O", 0.8706, 0.3915, 0.9091], ["O", 0.6936, 0.9141, 0.9077], ["O", 0.3498, 0.678, 0.6322], ["La", 0.3818, 0.5058, 0.7983], ["Sc", 0.1625, 0.1799, 0.9373], ["O", 0.6749, 0.6792, 0.6876], ["O", 0.6523, 0.3379, 0.6336], ["O", 0.68, 0.3953, 0.8423], ["O", 0.1321, 0.0162, 0.9071], ["O", 0.9255, 0.0009, 0.6934], ["O", 0.2126, 0.366, 0.7561], ["O", 0.9743, 0.7086, 0.9102], ["O", 0.7028, 0.1385, 0.8716], ["La", 0.6418, 0.584, 0.8602], ["O", 0.1524, 0.8556, 0.7457], ["O", 0.1705, 0.3359, 0.9655], ["O", 0.0144, 0.805, 0.6891], ["O", 0.0114, 0.8251, 0.8081], ["La", 0.0779, 0.6183, 0.7935], ["La", 0.5279, 0.8105, 0.6663], ["O", 0.5054, 0.4629, 0.751], ["Sc", 0.8695, 0.8343, 0.6632], ["Sc", 0.6571, 0.5057, 0.6576], ["O", 0.8611, 0.1637, 0.6334], ["O", 0.3247, 0.8013, 0.7897], ["La", 0.7034, 0.1376, 0.9274], ["O", 0.3361, 0.3496, 0.9128], ["O", 0.5672, 0.8056, 0.7513], ["La", 0.8816, 0.8651, 0.926], ["Sc", 0.1713, 0.4544, 0.7235], ["Sc", 0.841, 0.5294, 0.9325], ["La", 0.0496, 0.8269, 0.8636], ["La", 0.2935, 0.9262, 0.9263], ["La", 0.1444, 0.5874, 0.659], ["O", 0.3137, 0.2664, 0.809], ["O", 0.1152, 0.0856, 0.7592], ["O", 0.8286, 0.8244, 0.8697], ["O", 0.1381, 0.4581, 0.8774], ["O", 0.9502, 0.1493, 0.8443], ["O", 0.4054, 0.521, 0.8504], ["O", 0.6427, 0.6037, 0.8064], ["Sc", 0.7594, 0.9772, 0.8659], ["O", 0.8499, 0.1815, 0.965], ["O", 0.499, 0.9951, 0.9621], ["La", 0.3435, 0.8117, 0.7344], ["O", 0.5079, 0.0061, 0.6364], ["O", 0.5829, 0.8499, 0.8415], ["O", 0.8068, 0.1161, 0.7755], ["La", 0.7549, 0.2406, 0.666], ["O", 0.1611, 0.8101, 0.6334], ["La", 0.0378, 0.2029, 0.7949], ["La", 0.7813, 0.0067, 0.7306], ["O", 0.5021, 0.5029, 0.6338], ["O", 0.6827, 0.8296, 0.9645], ["O", 0.057, 0.6271, 0.8443], ["Sc", 0.316, 0.2541, 0.7406], ["O", 0.3355, 0.1768, 0.963], ["Sc", 0.8287, 0.7241, 0.7852], ["O", 0.3242, 0.7178, 0.9079], ["O", 0.9544, 0.4693, 0.6313], ["O", 0.4238, 0.1673, 0.7571], ["La", 0.9023, 0.6087, 0.7213], ["O", 0.5108, 0.1144, 0.8101], ["O", 0.4999, 0.1777, 0.9117], ["O", 0.8314, 0.7891, 0.7434], ["O", 0.6631, 0.5386, 0.9142], ["O", 0.1559, 0.8338, 0.9649], ["O", 0.8406, 0.5486, 0.7729], ["La", 0.9069, 0.3719, 0.8592], ["O", 0.0326, 0.2146, 0.9112], ["O", 0.6311, 0.0245, 0.6985], ["O", 0.3247, 0.6533, 0.9648], ["La", 0.5812, 0.9504, 0.7988], ["O", 0.0049, 0.9876, 0.6337], ["Sc", 0.5695, 0.6406, 0.7276], ["La", 0.2944, 0.9945, 0.6648], ["O", 0.2333, 0.1394, 0.7029], ["O", 0.9845, 0.5147, 0.9642], ["La", 0.5022, 0.684, 0.932], ["La", 0.1157, 0.462, 0.9296], ["Sc", 0.0607, 0.9544, 0.7234], ["O", 0.4997, 0.5013, 0.9648], ["O", 0.171, 0.381, 0.6316], ["La", 0.3086, 0.6921, 0.8596], ["O", 0.3015, 0.9213, 0.8653], ["O", 0.0307, 0.3517, 0.6911], ["O", 0.6721, 0.3523, 0.9622], ["O", 0.3737, 0.6016, 0.71], ["La", 0.5043, 0.1567, 0.8615], ["La", 0.1919, 0.2819, 0.8704], ["La", 0.1046, 0.2, 0.6632], ["O", 0.3159, 0.174, 0.6342], ["La", 0.6023, 0.351, 0.7894], ["O", 0.8238, 0.6615, 0.6342], ["La", 0.2552, 0.0079, 0.7901], ["Sc", 0.5006, 0.3472, 0.935], ["O", 0.3114, 0.8071, 0.6857], ["O", 0.7451, 0.435, 0.6903], ["O", 0.6991, 0.8412, 0.6334], ["O", 0.0124, 0.0141, 0.9648], ["O", 0.1096, 0.584, 0.7389], ["O", 0.1336, 0.4444, 0.8098]]}, "structure_after_r2scan": {"lattice_angstrom": [[9.228, 5.328, 0.0], [-9.228, 5.328, 0.0], [0.0, 0.0, 45.865]], "sites_fractional": [["Si", 0.9871, 0.4903, 0.5959], ["Si", 0.1637, 0.8262, 0.5976], ["Si", 0.0004, 0.9966, 0.5973], ["Si", 0.1674, 0.3439, 0.5966], ["Si", 0.3361, 0.6671, 0.5963], ["Si", 0.3294, 0.1693, 0.5986], ["Si", 0.4987, 0.5001, 0.598], ["Si", 0.6737, 0.8339, 0.5976], ["Si", 0.5026, 0.0012, 0.5998], ["Si", 0.6616, 0.3319, 0.5972], ["Si", 0.8306, 0.6639, 0.5972], ["Si", 0.84, 0.1648, 0.5976], ["C", 0.1633, 0.6603, 0.584], ["C", 0.3327, 0.9995, 0.5857], ["C", 0.164, 0.1693, 0.5847], ["C", 0.3364, 0.5026, 0.5829], ["C", 0.5041, 0.8361, 0.5848], ["C", 0.4963, 0.3319, 0.5839], ["C", 0.6661, 0.6656, 0.5836], ["C", 0.836, 0.9986, 0.5833], ["C", 0.6691, 0.1666, 0.5854], ["C", 0.8269, 0.4981, 0.5829], ["C", 0.9995, 0.8301, 0.584], ["C", 0.998, 0.3319, 0.5824], ["Si", 0.1658, 0.6651, 0.5427], ["Si", 0.3336, 0.0001, 0.5435], ["Si", 0.166, 0.1673, 0.543], ["Si", 0.3342, 0.5004, 0.5423], ["Si", 0.5012, 0.8342, 0.5431], ["Si", 0.4991, 0.333, 0.5428], ["Si", 0.6664, 0.6663, 0.5427], ["Si", 0.8339, 0.9998, 0.5425], ["Si", 0.667, 0.1664, 0.5433], ["Si", 0.8318, 0.4997, 0.5422], ["Si", 0.9996, 0.8325, 0.5427], ["Si", 0.9995, 0.3328, 0.5421], ["C", 0.1667, 0.5, 0.529], ["C", 0.3333, 0.8333, 0.529], ["C", 0.1667, 1.0, 0.529], ["C", 0.3333, 0.3333, 0.529], ["C", 0.5, 0.6667, 0.529], ["C", 0.5, 0.1667, 0.529], ["C", 0.6667, 0.5, 0.529], ["C", 0.8333, 0.8333, 0.529], ["C", 0.6667, 1.0, 0.529], ["C", 0.8333, 0.3333, 0.529], ["C", 0.0, 0.6667, 0.529], ["C", 0.0, 0.1667, 0.529], ["Si", 0.1667, 0.5, 0.4877], ["Si", 0.3333, 0.8333, 0.4877], ["Si", 0.1667, 1.0, 0.4877], ["Si", 0.3333, 0.3333, 0.4877], ["Si", 0.5, 0.6667, 0.4877], ["Si", 0.5, 0.1667, 0.4877], ["Si", 0.6667, 0.5, 0.4877], ["Si", 0.8333, 0.8333, 0.4877], ["Si", 0.6667, 1.0, 0.4877], ["Si", 0.8333, 0.3333, 0.4877], ["Si", 0.0, 0.6667, 0.4877], ["Si", 0.0, 0.1667, 0.4877], ["C", 0.1667, 0.6667, 0.474], ["C", 0.3333, 0.0, 0.474], ["C", 0.1667, 0.1667, 0.474], ["C", 0.3333, 0.5, 0.474], ["C", 0.5, 0.8333, 0.474], ["C", 0.5, 0.3333, 0.474], ["C", 0.6667, 0.6667, 0.474], ["C", 0.8333, 0.0, 0.474], ["C", 0.6667, 0.1667, 0.474], ["C", 0.8333, 0.5, 0.474], ["C", 0.0, 0.8333, 0.474], ["C", 0.0, 0.3333, 0.474], ["Si", 0.1667, 0.6667, 0.4328], ["Si", 0.3333, 0.0, 0.4328], ["Si", 0.1667, 0.1667, 0.4328], ["Si", 0.3333, 0.5, 0.4328], ["Si", 0.5, 0.8333, 0.4328], ["Si", 0.5, 0.3333, 0.4328], ["Si", 0.6667, 0.6667, 0.4328], ["Si", 0.8333, 0.0, 0.4328], ["Si", 0.6667, 0.1667, 0.4328], ["Si", 0.8333, 0.5, 0.4328], ["Si", 0.0, 0.8333, 0.4328], ["Si", 0.0, 0.3333, 0.4328], ["C", 1.0, 0.5, 0.4192], ["C", 0.1667, 0.8333, 0.4192], ["C", 0.0, 0.0, 0.4192], ["C", 0.1667, 0.3333, 0.4192], ["C", 0.3333, 0.6667, 0.4192], ["C", 0.3333, 0.1667, 0.4192], ["C", 0.5, 0.5, 0.4192], ["C", 0.6667, 0.8333, 0.4192], ["C", 0.5, 1.0, 0.4192], ["C", 0.6667, 0.3333, 0.4192], ["C", 0.8333, 0.6667, 0.4192], ["C", 0.8333, 0.1667, 0.4192], ["Si", 1.0, 0.5, 0.3779], ["Si", 0.1667, 0.8333, 0.3779], ["Si", 0.0, 0.0, 0.3779], ["Si", 0.1667, 0.3333, 0.3779], ["Si", 0.3333, 0.6667, 0.3779], ["Si", 0.3333, 0.1667, 0.3779], ["Si", 0.5, 0.5, 0.3779], ["Si", 0.6667, 0.8333, 0.3779], ["Si", 0.5, 1.0, 0.3779], ["Si", 0.6667, 0.3333, 0.3779], ["Si", 0.8333, 0.6667, 0.3779], ["Si", 0.8333, 0.1667, 0.3779], ["C", 0.1667, 0.6667, 0.3642], ["C", 0.3333, 0.0, 0.3642], ["C", 0.1667, 0.1667, 0.3642], ["C", 0.3333, 0.5, 0.3642], ["C", 0.5, 0.8333, 0.3642], ["C", 0.5, 0.3333, 0.3642], ["C", 0.6667, 0.6667, 0.3642], ["C", 0.8333, 0.0, 0.3642], ["C", 0.6667, 0.1667, 0.3642], ["C", 0.8333, 0.5, 0.3642], ["C", 0.0, 0.8333, 0.3642], ["C", 0.0, 0.3333, 0.3642], ["H", 0.1667, 0.6667, 0.3408], ["H", 0.3333, 0.0, 0.3408], ["H", 0.1667, 0.1667, 0.3408], ["H", 0.3333, 0.5, 0.3408], ["H", 0.5, 0.8333, 0.3408], ["H", 0.5, 0.3333, 0.3408], ["H", 0.6667, 0.6667, 0.3408], ["H", 0.8333, 0.0, 0.3408], ["H", 0.6667, 0.1667, 0.3408], ["H", 0.8333, 0.5, 0.3408], ["H", 0.0, 0.8333, 0.3408], ["H", 0.0, 0.3333, 0.3408], ["Si", 0.9997, 0.5042, 0.9992], ["Si", 0.1665, 0.8326, 0.9996], ["Si", 0.0012, 0.0039, 0.0001], ["Si", 0.1677, 0.3343, 0.0008], ["Si", 0.3319, 0.6635, 0.9997], ["Si", 0.3337, 0.1662, 0.9992], ["Si", 0.4976, 0.4966, 0.0002], ["Si", 0.6718, 0.8351, 0.9994], ["Si", 0.5003, 0.9979, 0.9976], ["Si", 0.6658, 0.3345, 0.9982], ["Si", 0.8327, 0.6674, 0.0087], ["Si", 0.8371, 0.1707, 0.9994], ["C", 0.1665, 0.6672, 0.0135], ["C", 0.3343, 0.9998, 0.0127], ["C", 0.1682, 0.167, 0.014], ["C", 0.3342, 0.4998, 0.0143], ["C", 0.5017, 0.8326, 0.0124], ["C", 0.5004, 0.3321, 0.0133], ["C", 0.665, 0.6657, 0.0142], ["C", 0.8347, 0.0021, 0.0136], ["C", 0.6666, 0.1678, 0.0121], ["C", 0.8318, 0.4993, 0.0138], ["C", 0.0001, 0.8352, 0.014], ["C", 0.0015, 0.3379, 0.0136], ["Si", 0.1672, 0.6664, 0.0545], ["Si", 0.3342, 0.0, 0.0541], ["Si", 0.167, 0.1669, 0.0548], ["Si", 0.3331, 0.4996, 0.0549], ["Si", 0.5004, 0.8337, 0.054], ["Si", 0.4995, 0.3321, 0.0545], ["Si", 0.6654, 0.6664, 0.0558], ["Si", 0.8334, 0.0009, 0.0546], ["Si", 0.6657, 0.1664, 0.0539], ["Si", 0.8328, 0.4986, 0.0557], ["Si", 0.0007, 0.8344, 0.0558], ["Si", 0.0007, 0.3346, 0.0546], ["C", 0.1667, 0.5, 0.0685], ["C", 0.3333, 0.8333, 0.0685], ["C", 0.1667, 1.0, 0.0685], ["C", 0.3333, 0.3333, 0.0685], ["C", 0.5, 0.6667, 0.0685], ["C", 0.5, 0.1667, 0.0685], ["C", 0.6667, 0.5, 0.0685], ["C", 0.8333, 0.8333, 0.0685], ["C", 0.6667, 1.0, 0.0685], ["C", 0.8333, 0.3333, 0.0685], ["C", 0.0, 0.6667, 0.0685], ["C", 0.0, 0.1667, 0.0685], ["Si", 0.1667, 0.5, 0.1098], ["Si", 0.3333, 0.8333, 0.1098], ["Si", 0.1667, 1.0, 0.1098], ["Si", 0.3333, 0.3333, 0.1098], ["Si", 0.5, 0.6667, 0.1098], ["Si", 0.5, 0.1667, 0.1098], ["Si", 0.6667, 0.5, 0.1098], ["Si", 0.8333, 0.8333, 0.1098], ["Si", 0.6667, 1.0, 0.1098], ["Si", 0.8333, 0.3333, 0.1098], ["Si", 0.0, 0.6667, 0.1098], ["Si", 0.0, 0.1667, 0.1098], ["C", 0.1667, 0.6667, 0.1235], ["C", 0.3333, 0.0, 0.1235], ["C", 0.1667, 0.1667, 0.1235], ["C", 0.3333, 0.5, 0.1235], ["C", 0.5, 0.8333, 0.1235], ["C", 0.5, 0.3333, 0.1235], ["C", 0.6667, 0.6667, 0.1235], ["C", 0.8333, 0.0, 0.1235], ["C", 0.6667, 0.1667, 0.1235], ["C", 0.8333, 0.5, 0.1235], ["C", 0.0, 0.8333, 0.1235], ["C", 0.0, 0.3333, 0.1235], ["Si", 0.1667, 0.6667, 0.1647], ["Si", 0.3333, 0.0, 0.1647], ["Si", 0.1667, 0.1667, 0.1647], ["Si", 0.3333, 0.5, 0.1647], ["Si", 0.5, 0.8333, 0.1647], ["Si", 0.5, 0.3333, 0.1647], ["Si", 0.6667, 0.6667, 0.1647], ["Si", 0.8333, 0.0, 0.1647], ["Si", 0.6667, 0.1667, 0.1647], ["Si", 0.8333, 0.5, 0.1647], ["Si", 0.0, 0.8333, 0.1647], ["Si", 0.0, 0.3333, 0.1647], ["C", 1.0, 0.5, 0.1783], ["C", 0.1667, 0.8333, 0.1783], ["C", 0.0, 0.0, 0.1783], ["C", 0.1667, 0.3333, 0.1783], ["C", 0.3333, 0.6667, 0.1783], ["C", 0.3333, 0.1667, 0.1783], ["C", 0.5, 0.5, 0.1783], ["C", 0.6667, 0.8333, 0.1783], ["C", 0.5, 1.0, 0.1783], ["C", 0.6667, 0.3333, 0.1783], ["C", 0.8333, 0.6667, 0.1783], ["C", 0.8333, 0.1667, 0.1783], ["Si", 1.0, 0.5, 0.2196], ["Si", 0.1667, 0.8333, 0.2196], ["Si", 0.0, 0.0, 0.2196], ["Si", 0.1667, 0.3333, 0.2196], ["Si", 0.3333, 0.6667, 0.2196], ["Si", 0.3333, 0.1667, 0.2196], ["Si", 0.5, 0.5, 0.2196], ["Si", 0.6667, 0.8333, 0.2196], ["Si", 0.5, 1.0, 0.2196], ["Si", 0.6667, 0.3333, 0.2196], ["Si", 0.8333, 0.6667, 0.2196], ["Si", 0.8333, 0.1667, 0.2196], ["C", 0.1667, 0.6667, 0.2333], ["C", 0.3333, 0.0, 0.2333], ["C", 0.1667, 0.1667, 0.2333], ["C", 0.3333, 0.5, 0.2333], ["C", 0.5, 0.8333, 0.2333], ["C", 0.5, 0.3333, 0.2333], ["C", 0.6667, 0.6667, 0.2333], ["C", 0.8333, 0.0, 0.2333], ["C", 0.6667, 0.1667, 0.2333], ["C", 0.8333, 0.5, 0.2333], ["C", 0.0, 0.8333, 0.2333], ["C", 0.0, 0.3333, 0.2333], ["H", 0.1667, 0.6667, 0.2567], ["H", 0.3333, 0.0, 0.2567], ["H", 0.1667, 0.1667, 0.2567], ["H", 0.3333, 0.5, 0.2567], ["H", 0.5, 0.8333, 0.2567], ["H", 0.5, 0.3333, 0.2567], ["H", 0.6667, 0.6667, 0.2567], ["H", 0.8333, 0.0, 0.2567], ["H", 0.6667, 0.1667, 0.2567], ["H", 0.8333, 0.5, 0.2567], ["H", 0.0, 0.8333, 0.2567], ["H", 0.0, 0.3333, 0.2567], ["O", 0.8672, 0.381, 0.9081], ["O", 0.6893, 0.9038, 0.9067], ["O", 0.3432, 0.6733, 0.632], ["La", 0.3776, 0.4914, 0.7982], ["Sc", 0.1644, 0.1737, 0.9382], ["O", 0.6727, 0.6743, 0.6872], ["O", 0.6518, 0.3348, 0.6332], ["O", 0.6779, 0.3843, 0.8417], ["O", 0.1392, 0.0156, 0.9058], ["O", 0.9261, 0.9938, 0.6935], ["O", 0.2093, 0.3547, 0.7559], ["O", 0.972, 0.7041, 0.9107], ["O", 0.6984, 0.1245, 0.8701], ["La", 0.6414, 0.5764, 0.8592], ["O", 0.1501, 0.8451, 0.7454], ["O", 0.1694, 0.3304, 0.9655], ["O", 0.0093, 0.794, 0.6886], ["O", 0.0089, 0.8134, 0.8077], ["La", 0.0768, 0.6084, 0.7929], ["La", 0.5229, 0.7956, 0.6659], ["O", 0.5023, 0.4501, 0.7504], ["Sc", 0.868, 0.8287, 0.6626], ["Sc", 0.657, 0.5019, 0.6572], ["O", 0.8609, 0.1624, 0.633], ["O", 0.3221, 0.789, 0.7897], ["La", 0.7021, 0.1278, 0.927], ["O", 0.3328, 0.3451, 0.9138], ["O", 0.565, 0.7949, 0.7514], ["La", 0.886, 0.872, 0.9236], ["Sc", 0.1726, 0.4468, 0.7231], ["Sc", 0.8385, 0.519, 0.9309], ["La", 0.0499, 0.8137, 0.8631], ["La", 0.2927, 0.918, 0.9265], ["La", 0.1372, 0.5823, 0.6592], ["O", 0.3083, 0.2506, 0.8088], ["O", 0.1134, 0.0749, 0.7586], ["O", 0.8315, 0.8184, 0.8691], ["O", 0.1341, 0.4417, 0.8777], ["O", 0.9476, 0.1355, 0.8438], ["O", 0.4024, 0.5033, 0.8506], ["O", 0.6389, 0.5909, 0.8056], ["Sc", 0.7562, 0.965, 0.8648], ["O", 0.849, 0.1798, 0.9645], ["O", 0.4988, 0.9923, 0.9618], ["La", 0.3443, 0.8062, 0.7337], ["O", 0.5091, 0.0048, 0.6362], ["O", 0.5823, 0.8295, 0.8407], ["O", 0.8036, 0.0984, 0.7758], ["La", 0.7488, 0.2305, 0.6652], ["O", 0.158, 0.8077, 0.6331], ["La", 0.0352, 0.1893, 0.7946], ["La", 0.7777, 0.9955, 0.73], ["O", 0.504, 0.5038, 0.6335], ["O", 0.6864, 0.8215, 0.9643], ["O", 0.054, 0.6135, 0.8443], ["Sc", 0.3138, 0.2422, 0.7403], ["O", 0.3362, 0.1728, 0.9631], ["Sc", 0.8259, 0.713, 0.7847], ["O", 0.3213, 0.706, 0.9076], ["O", 0.9535, 0.4673, 0.6309], ["O", 0.4224, 0.1544, 0.7565], ["La", 0.9024, 0.5991, 0.721], ["O", 0.5089, 0.1032, 0.8097], ["O", 0.4992, 0.1697, 0.9118], ["O", 0.8271, 0.7762, 0.743], ["O", 0.6604, 0.5302, 0.9138], ["O", 0.1519, 0.831, 0.9649], ["O", 0.839, 0.5379, 0.7728], ["La", 0.9064, 0.3583, 0.858], ["O", 0.0234, 0.1937, 0.9119], ["O", 0.6264, 0.0116, 0.6982], ["O", 0.3236, 0.6484, 0.9644], ["La", 0.5776, 0.9368, 0.799], ["O", 0.0025, 0.984, 0.6335], ["Sc", 0.5688, 0.6312, 0.7277], ["La", 0.2976, 0.9907, 0.6635], ["O", 0.2345, 0.131, 0.7024], ["O", 0.9815, 0.5126, 0.9639], ["La", 0.5014, 0.6736, 0.9323], ["La", 0.1114, 0.451, 0.9298], ["Sc", 0.0599, 0.9446, 0.7225], ["O", 0.5028, 0.4977, 0.965], ["O", 0.17, 0.3763, 0.6316], ["La", 0.3056, 0.6765, 0.8597], ["O", 0.3008, 0.9098, 0.8643], ["O", 0.0314, 0.3473, 0.6908], ["O", 0.6732, 0.3534, 0.9622], ["O", 0.3748, 0.5943, 0.7099], ["La", 0.5018, 0.1476, 0.8612], ["La", 0.1886, 0.265, 0.8712], ["La", 0.1034, 0.195, 0.6625], ["O", 0.3152, 0.172, 0.6342], ["La", 0.6008, 0.34, 0.7891], ["O", 0.822, 0.6578, 0.6336], ["La", 0.2533, 0.9969, 0.7897], ["Sc", 0.4996, 0.3398, 0.9351], ["O", 0.3069, 0.7991, 0.6856], ["O", 0.7465, 0.4301, 0.6894], ["O", 0.6974, 0.8386, 0.6332], ["O", 0.0114, 0.0069, 0.9648], ["O", 0.1102, 0.5749, 0.7387], ["O", 0.1283, 0.4309, 0.8097]]}, "definitions": "The barrier for holes is the channel's valence edge less the insulator's, and that for electrons is the insulator's conduction edge less the channel's. By our own rule, the glass's valence edge passes over one filled level for every 20 anions, which in oxides usually puts it 0.2 to 0.7 eV under the highest, and with nitrogen can put it further. Its conduction edge passes over up to as many empty levels that are spread over fewer than ten atoms.", "run_times": ["r²SCAN and HSE06 on the channel's crystal (8 atoms): 8 s on 16 vCPUs (Intel Xeon).", "melt, quench and vibrations of the glass with PET-MAD, 6 runs (100 atoms): 1,691 to 1,967 s each on 4 vCPUs (AMD EPYC).", "r²SCAN relaxation of the glass in the DFT code, 6 runs (100 atoms): 163 to 811 s each on 16 vCPUs (AMD EPYC, Intel Xeon).", "levels of the glass in the DFT code, once with HSE06 and twice with dielectric-dependent PBE0, 6 runs (100 atoms): 260 to 1,423 s each on 16 vCPUs (AMD EPYC, Intel Xeon).", "melt and quench of the insulator on the channel with PET-MAD, 10 runs (270 atoms): 634 to 1,962 s each on 16 vCPUs (AMD EPYC, Intel Xeon).", "r²SCAN relaxation of the stack in the DFT code, 10 runs (366 atoms): 245 to 580 s each on 16 vCPUs (AMD EPYC, Intel Xeon)."]}